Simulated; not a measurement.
{"formula": "AgCd2GaS4", "space_group": "Pmn2_1", "property": "relaxed structure and ground state", "method": {"name": "vdW-DF-cx", "program": "VASP 6.6.1", "in_general": "The crystal is relaxed with density functional theory in VASP, a plane-wave PAW code, using vdW-DF-cx, a nonlocal van der Waals functional, with spin. DFT starts from a learned potential's guess (PET-MAD or PET-OMat) where that lies near the starting structure, and from the starting structure too where the guess goes far. A few collinear magnetic orders are tried wherever a moment survives, and the relaxation keeps the starting symmetry unless such an order lowers it. All this is at 0 K, for perfectly ordered crystals, without zero-point energy, spin–orbit coupling or a Hubbard U. VASP gives the energies, forces and stresses, and our own optimiser moves the atoms and the cell, with the stress corrected for the finite cutoff."}, "values": {"volume_Å3_per_atom": 23.08, "density_g_per_cm3": 4.77, "formation_energy_eV_per_atom": -0.564, "band_gap_eV": 1.03, "least_direct_gap_eV": 1.03, "magnetic_order": "none"}, "structure": {"cell": {"a": 8.112, "b": 6.891, "c": 6.605}, "sites": [["Ag", "2a", 0, 0.1591, 0], ["Cd", "4b", 0.247, 0.3241, 0.495], ["Ga", "2a", 0, 0.8229, 0.5001], ["S", "2a", 0, 0.1356, 0.6184], ["S", "2a", 0, 0.8227, 0.1534], ["S", "4b", 0.2357, 0.6747, 0.6123]], "relaxed_in": "vdW-DF-cx", "starting_structure": "a measured one from the Crystallography Open Database", "before_relaxation": {"space_group": "Pmn2_1", "cell": {"a": 8.139, "b": 6.939, "c": 6.601}, "sites": [["Ag", "2a", 0, 0.161, 0], ["Cd", "4b", 0.2477, 0.3264, 0.4972], ["Ga", "2a", 0, 0.8257, 0.5002], ["S", "2a", 0, 0.1394, 0.6132], ["S", "2a", 0, 0.8222, 0.1461], ["S", "4b", 0.2357, 0.6725, 0.6132]]}}, "measured": ["Measured at an unlisted temperature: a = 8.139 Å, b = 6.939 Å and c = 6.601 Å (Pervukhina et al., Acta Crystallographica E, 2005; COD 2205826). The relaxed volume is 1.0% smaller. In the measured cell, the relaxed fractional coordinates put every atom within 0.05 Å of its measured place."], "notes_on_the_results": {"notes": ["Relaxed AgCd₂GaS₄: space group Pmn2_1, 16 atoms in the primitive cell, 23.08 Å³ per atom, 4.77 g/cm³", "Neighbours: Ag has 4 S (2 at 2.53 and 2 at 2.54 Å) [AgS₄ tetrahedron, angles 107 to 115°]. Cd has 4 S (2 at 2.52, 1 at 2.53 and 1 at 2.54 Å) [CdS₄ tetrahedron]. Ga has 4 S at 2.29 Å [GaS₄ tetrahedron]. S1 has 1 Ga at 2.29 Å, 2 Cd at 2.52 Å and 1 Ag at 2.53 Å. S2 has 1 Ga at 2.29 Å, 2 Cd at 2.52 Å and 1 Ag at 2.53 Å. S3 has 1 Ga at 2.29 Å, 2 Cd at 2.53 and 2.54 Å and 1 Ag at 2.54 Å. The shortest Ag–Cd distance is 3.91 Å and Cd–Ga 3.98 Å.", "Formation energy: −0.564 eV per atom, from fcc Ag (space group Fm-3m), hcp Cd (space group P6_3/mmc), α-Ga (space group Cmce) and orthorhombic S₈ (space group Fddd).", "Magnetism: no moments survive from a start with parallel spins.", "Band gap (vdW-DF-cx): 1.03 eV, direct, at Γ."]}, "run_times": {"this_calculation": ["VASP, vdW-DF-cx single point, 2 runs (16 atoms): 84 s (3×3×3 k-mesh, spin-polarised, light settings) and 87 s (72 k-points) on 32 vCPUs (AMD EPYC).", "The learned potential PET-OMat, finite-difference Hessian to precondition DFT's relaxation (16 atoms): 10 s on 4 vCPUs (AMD EPYC).", "VASP, vdW-DF-cx relaxation (16 atoms, 3×3×3 k-mesh, 3 steps): 2.0 min on 32 vCPUs (AMD EPYC).", "VASP, vdW-DF-cx single point with band energies (16 atoms, 36 k-points, bands at 70 k-points): 3.0 min on 32 vCPUs (AMD EPYC).", "Together these used 4.2 vCPU-hours."]}}